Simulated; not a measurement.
{"formula": "Rb3AuBr6", "space_group": "Immm", "property": "electric field gradients and quadrupole couplings", "method": {"name": "r²SCAN+rVV10", "program": "dft", "known_error": "These runs use's own PAW data, which differ from the ground state's."}, "notes": ["The gradients are for atoms at rest. Vzz is the tensor's principal value of largest size. A coupling is the size of eQVzz/h, for the isotope's tabulated quadrupole moment Q (Stone, IAEA, INDC(NDS)-0833, 2021). A site's number counts its element's sites in the structure's order.", "Spin–orbit coupling is left out, which can move the gradients at and beside Au. In our tests it moved some heavy elements' by next to nothing, and Bi's in Bi₂Se₃ by over half."], "caution": "The crystal's structure or ground state is in some doubt; see the notes after the results.", "values": {"sites": {"Rb1": {"Vzz_1e21_V_per_m2": 2.88, "asymmetry": 0.57, "isotope": "87Rb", "quadrupole_coupling_size_MHz": 9.28, "highest_NQR_line_MHz": 4.88}, "Rb2": {"Vzz_1e21_V_per_m2": -1.27, "asymmetry": 0.47, "isotope": "87Rb", "quadrupole_coupling_size_MHz": 4.1, "highest_NQR_line_MHz": 2.12}, "Au": {"Vzz_1e21_V_per_m2": 12.5, "asymmetry": 0.02, "Vzz_axis": "along a", "isotope": "197Au", "quadrupole_coupling_size_MHz": 165, "highest_NQR_line_MHz": 82.3}, "Br1": {"Vzz_1e21_V_per_m2": 1.75, "asymmetry": 0.71, "isotope": "79Br", "quadrupole_coupling_size_MHz": 13.0, "highest_NQR_line_MHz": 7.06}, "Br2": {"Vzz_1e21_V_per_m2": 56.2, "asymmetry": 0.11, "isotope": "79Br", "quadrupole_coupling_size_MHz": 420, "highest_NQR_line_MHz": 210}}}, "structure": {"cell": {"a": 4.85, "b": 7.315, "c": 19.576}, "sites": [["Rb", "2a", 0, 0, 0], ["Rb", "4j", 0.5, 0, 0.3071], ["Au", "2c", 0.5, 0.5, 0], ["Br", "4i", 0, 0, 0.1908], ["Br", "8l", 0, 0.2365, 0.411]], "relaxed_in": "r²SCAN+rVV10", "starting_structure": "a calculated one from the Alexandria database"}, "ground_state": {"method": "r²SCAN+rVV10", "program": "dft", "energy_above_hull_meV_per_atom": 23, "magnetic_order": "none"}, "notes_on_the_results": {"notes": ["By Löwdin's projections in the DFT code, Au's d orbitals hold 9.40 electrons, and dxy + dx²−y² − (dxz + dyz)/2 − dz² is −0.46, with z along the axis of Vzz. These counts move charge from anions to cations, so they compare only between sites with like neighbours, and to about 0.03 electron. A positive imbalance makes Vzz more positive, but uneven p orbitals, which aren't counted, often outweigh it.", "The gradient at Au is less sure than the known error says. Those of linear gold(I) were 11 to 38% too small, and those of square-planar gold(III) up to 1.9 mm/s off, most of all where the measured one is near zero.", "The remaining notes are on the crystal's structure and ground state.", "The crystal's relaxation began in space group P2_1/c with 20 atoms in the primitive cell, and ended within 0.03 Å of the higher symmetry of space group Immm.", "Learned potentials relaxed some other structures of this formula and put them higher, and DFT didn't calculate them, so one may still be lower.", "In our tests on compounds of Rh, Ir, Pd, Pt or Au with oxygen or a halogen, so narrow a gap in r²SCAN+rVV10 was typically 45 to 65% narrower than HSE06's, which may itself be too wide."]}, "run_times": {"this_property": ["r²SCAN+rVV10 single point with electric field gradients (10 atoms, 135 k-points): 46 s on 4 vCPUs (Intel Xeon).", "r²SCAN+rVV10 single point (10 atoms, 135 k-points): 38 s on 4 vCPUs (Intel Xeon).", "Together these used 5.6 vCPU-minutes."]}}